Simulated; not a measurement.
{"material": "amorphous SiO₂/largely crystalline HfO₂ with an oxide layer of 75% Dy and 25% Y", "family": "dipole layers between amorphous silica and largely crystalline hafnia", "design": {"dopant": "Y", "codopant": "Dy", "share": 75}, "added_cations_1e14_per_cm2": {"Dy": 5.44, "Y": 1.81}, "method": "Learned potentials made this structure. NEP89 quenched the two films, and PET-MAD relaxed them, and then, with every mass set to 25 u, melted the middle of the stack at 5000 K, held it at 3200 K for 4.5 ps, cooled it to 1400 K in 9 ps and then to 100 K, and relaxed it. r²SCAN in our DFT code at 500 eV (PAW, Γ point, dipole correction) then relaxed it for up to 12 steps, towards 0.12 eV/Å. Atoms tagged 0 stayed where the potentials put them, and those tagged 2 moved as one body. The undoped stacks' and crystalline oxides' values were calculated beforehand in our DFT code, with the same PAW files. A threshold shift is the vacuum step of a blank, which is the same stack with a layer of HfO₂, less this stack's. The learned potential is poor for open 4f shells, so it melted Y in place of Dy, and only the DFT relaxation tells the two apart. There Dy is trivalent, with its 4f electrons held in the core, so their levels are left out of the gap.", "check_against_measurements": "This method missed its check: for six elements, differences between mean shifts were 0.32 V off, where 0.25 was allowed and predicting no change gives 0.44. That supports a large change's direction, and not its size. The other quantities are unchecked. Measured with Dy alone, in other stacks: about −0.25 V from a 1 nm cap, of which an unknown share reached the interface (Van Elshocht et al., Journal of Vacuum Science and Technology B 27, 209, 2009). Measured with Y alone, in other stacks: −0.14 V for 0.1 nm of its oxide, and −0.22 V for 0.7 nm (Zheng et al., IEEE Transactions on Electron Devices, 2022).", "limits": "There is no silicon channel, gate metal or fixed charge, and the layer was put at the interface by hand. The potentials have no explicit long-range electrostatics. PET-MAD's energies favour large dipoles more than r²SCAN's do, so it probably exaggerates differences between layers. The slab's free faces can set its gap. The melt's height is fixed by an assumed volume for each oxide, which the added thickness mostly repeats.", "note": "This is one small glass. Its step scatters from glass to glass by 0.6 to 1.2 V, depending on the layer, so only the mean of many is a prediction. A state's shares are as our DFT code divides it among the atoms, and another division would give other shares.", "caution": "Some of these results are doubtful; see the notes after them.", "zero_of_the_shifts": "The blank only adds HfO₂ to HfO₂, which should shift nothing, yet its vacuum step lies 0.26 ± 0.05 V from that of the stack with no layer, for an unknown cause. So the zero of these shifts is unsure by about that much, and those from the blank were mostly more negative than the measured ones.", "threshold_shift_of_all_cells_V": {"mean": -0.321, "standard_error": 0.068, "cells": 128, "mean_from_the_stack_with_no_layer": -0.056}, "r2SCAN": {"vacuum_step_hafnia_less_silica_eV": -0.892, "slab_gap_eV": 4.072, "highest_filled_state_shares": {"O": 0.96, "Si": 0.02, "Hf": 0.0, "Dy": 0.01, "Y": 0.0}, "lowest_empty_state_shares": {"O": 0.55, "Si": 0.02, "Hf": 0.33, "Dy": 0.08, "Y": 0.02}, "threshold_shift_V": -0.46, "largest_force_left_eV_per_angstrom": 0.119, "dopants": {"Dy": {"effective_coordination_number": 5.09, "oxygen_bond_angstrom": 2.265, "share_of_its_oxygens_on_Si": 0.4, "share_of_its_oxygens_on_Hf": 0.67}, "Y": {"effective_coordination_number": 5.96, "oxygen_bond_angstrom": 2.328, "share_of_its_oxygens_on_Si": 0.62, "share_of_its_oxygens_on_Hf": 0.46}}, "Si_O_Si_bridges": 39, "oxygens_on_one_Si": 18, "O_O_bonds": 0}, "structure_from_the_learned_potentials": {"cell_angstrom": [10.5, 10.5, 29.0], "elements": "O O O O Si O O Si O Si O Si O O O O O Si Si O O Si Si Si O Si O O O Si O O O Si Si O O O Si O Si O O Si O Si O O Si O O O O O Si O O O O O O Si O Si Si O O O Si O O Si O O Hf O O O O O Hf O Hf Hf O O O Hf Hf O Hf Hf O O Hf Hf O O O O O O O O O Hf O O Hf Hf O O O O O O O Hf O O O Hf Hf Hf O Hf Hf O O O Hf O O O Hf O O O Hf O Hf O Hf O Dy O O Dy O O O Dy O O Dy Y O Y O Dy O O Dy O", "tags": "11101010110011101010101001111111010100000111000000000001100111001111000111221212221211212222211111112212122121221211212111211122221221122111212211111111111111111111", "positions_angstrom": [[6.956, 6.747, 14.183], [7.323, 10.082, 11.363], [7.582, 9.55, 15.205], [5.884, 2.443, 5.551], [0.523, 0.443, 10.978], [0.564, 1.267, 5.466], [1.43, 0.638, 12.297], [8.22, 1.629, 8.351], [8.5, 5.846, 9.356], [6.838, 6.215, 12.667], [4.979, 0.571, 7.316], [3.121, 4.092, 7.734], [6.617, 7.518, 11.676], [0.678, 9.589, 10.025], [5.961, 6.056, 17.208], [8.508, 2.124, 5.311], [9.555, 0.692, 11.66], [9.2, 8.319, 5.928], [1.568, 8.582, 9.063], [8.0, 7.351, 5.322], [5.494, 0.871, 9.883], [5.835, 0.018, 8.569], [7.842, 8.519, 11.354], [1.862, 1.843, 8.828], [3.276, 1.653, 5.682], [4.3, 8.046, 9.005], [8.186, 2.012, 9.942], [3.116, 5.015, 9.013], [2.242, 5.232, 11.41], [2.074, 5.607, 15.386], [5.426, 3.511, 9.983], [1.483, 7.101, 9.791], [7.012, 6.582, 7.599], [2.731, 6.072, 10.145], [3.934, 6.487, 6.22], [3.098, 9.122, 9.189], [9.583, 1.3, 7.548], [5.411, 6.386, 5.526], [4.66, 1.943, 6.5], [0.157, 7.94, 5.279], [6.974, 6.236, 5.998], [2.048, 7.096, 16.029], [3.164, 1.981, 9.767], [8.019, 1.022, 11.321], [1.915, 0.639, 7.736], [9.534, 1.0, 5.944], [1.792, 3.168, 7.866], [2.84, 7.321, 5.361], [8.152, 7.243, 8.559], [7.395, 0.229, 8.163], [2.162, 9.77, 5.475], [4.149, 7.168, 7.662], [7.429, 4.682, 5.679], [3.195, 5.057, 6.446], [1.643, 8.293, 5.858], [4.552, 2.142, 11.991], [4.086, 7.01, 10.247], [9.048, 9.944, 5.677], [7.467, 2.858, 7.593], [8.169, 8.337, 9.767], [5.643, 5.236, 12.209], [4.656, 2.183, 10.349], [4.41, 3.12, 7.59], [1.981, 0.748, 6.091], [5.741, 1.949, 13.122], [0.664, 1.655, 9.884], [5.631, 8.941, 8.863], [5.641, 0.614, 13.97], [7.337, 3.072, 5.985], [9.196, 7.953, 7.531], [1.437, 8.235, 7.455], [7.613, 5.989, 17.149], [8.954, 8.206, 12.519], [0.633, 3.158, 20.02], [2.341, 0.492, 23.293], [0.588, 6.89, 23.718], [2.626, 2.882, 13.942], [2.344, 9.738, 21.709], [5.598, 9.131, 17.597], [5.842, 9.746, 21.706], [9.34, 0.493, 23.291], [5.841, 7.219, 21.906], [6.002, 9.615, 19.528], [5.841, 0.495, 23.29], [7.591, 3.345, 20.105], [9.727, 6.082, 14.393], [5.841, 1.969, 21.9], [8.634, 7.861, 14.642], [7.592, 8.332, 22.189], [7.592, 4.45, 23.663], [5.841, 5.745, 23.294], [0.593, 3.078, 22.191], [4.092, 4.449, 23.666], [4.037, 3.432, 20.068], [7.38, 1.987, 18.561], [1.853, 9.24, 15.852], [7.805, 0.252, 19.407], [2.311, 8.918, 17.728], [5.452, 1.028, 19.248], [7.196, 2.047, 12.275], [0.591, 4.448, 23.663], [9.342, 7.214, 21.897], [0.503, 5.62, 19.223], [7.594, 6.892, 23.716], [7.425, 8.255, 20.044], [7.592, 3.082, 22.189], [2.341, 7.211, 21.903], [3.739, 5.961, 18.943], [4.09, 8.33, 22.193], [9.658, 4.228, 15.172], [7.592, 9.7, 23.664], [0.59, 9.698, 23.66], [9.83, 2.065, 15.359], [2.341, 1.961, 21.902], [0.694, 8.651, 20.069], [4.136, 8.713, 19.995], [4.089, 6.891, 23.721], [9.481, 4.382, 19.572], [9.342, 1.964, 21.902], [3.857, 9.21, 15.534], [2.393, 0.93, 18.876], [4.018, 2.135, 18.408], [4.091, 3.081, 22.191], [2.254, 4.697, 19.529], [9.235, 2.952, 18.098], [9.067, 0.261, 15.95], [2.341, 5.741, 23.295], [5.841, 4.497, 21.708], [4.09, 1.641, 23.717], [4.093, 9.699, 23.666], [5.554, 10.43, 15.852], [7.59, 1.642, 23.715], [9.339, 9.742, 21.706], [5.609, 3.266, 14.034], [2.37, 9.582, 19.589], [9.342, 4.491, 21.705], [0.591, 1.639, 23.721], [2.475, 3.447, 17.947], [1.093, 1.852, 13.9], [7.321, 1.122, 16.691], [9.341, 5.744, 23.289], [10.259, 9.133, 15.213], [0.592, 8.327, 22.188], [2.343, 4.49, 21.71], [9.254, 9.151, 19.312], [5.81, 3.359, 18.053], [9.988, 0.08, 17.687], [5.754, 4.996, 19.524], [8.204, 5.374, 12.192], [3.67, 5.153, 15.546], [0.91, 4.58, 16.019], [5.519, 4.018, 15.994], [8.42, 7.274, 16.656], [1.528, 0.714, 15.589], [0.082, 5.63, 12.446], [4.107, 7.406, 17.218], [7.853, 4.669, 16.138], [3.689, 4.48, 13.02], [10.391, 3.615, 13.371], [7.273, 4.418, 10.428], [4.581, 1.564, 16.541], [1.886, 5.72, 13.787], [0.745, 2.052, 17.731], [7.988, 5.582, 18.691]]}, "structure_after_r2SCAN": {"cell_angstrom": [10.5, 10.5, 29.0], "elements": "O O O O Si O O Si O Si O Si O O O O O Si Si O O Si Si Si O Si O O O Si O O O Si Si O O O Si O Si O O Si O Si O O Si O O O O O Si O O O O O O Si O Si Si O O O Si O O Si O O Hf O O O O O Hf O Hf Hf O O O Hf Hf O Hf Hf O O Hf Hf O O O O O O O O O Hf O O Hf Hf O O O O O O O Hf O O O Hf Hf Hf O Hf Hf O O O Hf O O O Hf O O O Hf O Hf O Hf O Dy O O Dy O O O Dy O O Dy Y O Y O Dy O O Dy O", "tags": "11101010110011101010101001111111010100000111000000000001100111001111000111221212221211212222211111112212122121221211212111211122221221122111212211111111111111111111", "positions_angstrom": [[7.189, 6.748, 14.172], [7.409, 10.125, 11.336], [7.839, 9.589, 15.135], [5.884, 2.443, 5.551], [0.587, 0.439, 10.978], [0.564, 1.267, 5.466], [1.556, 0.626, 12.248], [8.22, 1.629, 8.351], [8.505, 5.851, 9.346], [7.046, 6.241, 12.65], [4.979, 0.571, 7.316], [3.121, 4.092, 7.734], [6.727, 7.567, 11.721], [0.706, 9.583, 10.025], [6.249, 6.116, 17.162], [8.508, 2.124, 5.311], [9.645, 0.729, 11.705], [9.2, 8.319, 5.928], [1.592, 8.575, 9.061], [8.0, 7.351, 5.322], [5.495, 0.87, 9.877], [5.835, 0.018, 8.569], [7.934, 8.562, 11.339], [1.862, 1.843, 8.828], [3.276, 1.653, 5.682], [4.327, 8.047, 8.996], [8.258, 2.011, 9.931], [3.149, 5.016, 9.002], [2.363, 5.209, 11.392], [2.33, 5.666, 15.338], [5.458, 3.523, 9.976], [1.539, 7.096, 9.802], [7.012, 6.582, 7.599], [2.798, 6.073, 10.134], [3.934, 6.487, 6.22], [3.122, 9.116, 9.182], [9.583, 1.3, 7.548], [5.411, 6.386, 5.526], [4.66, 1.943, 6.5], [0.157, 7.94, 5.279], [6.974, 6.236, 5.998], [2.316, 7.146, 15.99], [3.169, 1.993, 9.774], [8.118, 1.052, 11.319], [1.915, 0.639, 7.736], [9.534, 1.0, 5.944], [1.792, 3.168, 7.866], [2.84, 7.321, 5.361], [8.152, 7.243, 8.559], [7.395, 0.229, 8.163], [2.162, 9.77, 5.475], [4.149, 7.168, 7.662], [7.429, 4.682, 5.679], [3.195, 5.057, 6.446], [1.643, 8.293, 5.858], [4.639, 2.145, 11.979], [4.148, 7.01, 10.239], [9.048, 9.944, 5.677], [7.467, 2.858, 7.593], [8.2, 8.356, 9.749], [5.872, 5.235, 12.169], [4.678, 2.198, 10.335], [4.41, 3.12, 7.59], [1.981, 0.748, 6.091], [5.854, 1.974, 13.079], [0.668, 1.656, 9.882], [5.655, 8.939, 8.852], [5.839, 0.615, 13.885], [7.337, 3.072, 5.985], [9.196, 7.953, 7.531], [1.437, 8.235, 7.455], [7.894, 6.048, 17.092], [9.088, 8.276, 12.464], [0.945, 3.172, 19.903], [2.666, 0.522, 23.185], [0.914, 6.92, 23.61], [2.8, 2.928, 13.88], [2.67, 9.768, 21.601], [5.892, 9.162, 17.501], [6.167, 9.776, 21.598], [9.665, 0.523, 23.183], [6.167, 7.249, 21.798], [6.319, 9.651, 19.427], [6.166, 0.526, 23.182], [7.91, 3.365, 19.998], [9.964, 6.113, 14.348], [6.166, 1.999, 21.792], [8.882, 7.898, 14.579], [7.917, 8.362, 22.081], [7.917, 4.48, 23.554], [6.166, 5.775, 23.186], [0.918, 3.108, 22.083], [4.418, 4.479, 23.558], [4.36, 3.461, 19.965], [7.676, 2.026, 18.454], [2.142, 9.274, 15.766], [8.119, 0.287, 19.286], [2.626, 8.988, 17.634], [5.768, 1.064, 19.159], [7.303, 2.116, 12.231], [0.916, 4.478, 23.555], [9.667, 7.244, 21.789], [0.825, 5.632, 19.128], [7.92, 6.922, 23.608], [7.739, 8.29, 19.938], [7.917, 3.112, 22.081], [2.666, 7.241, 21.795], [4.044, 5.979, 18.859], [4.415, 8.36, 22.085], [9.927, 4.265, 15.159], [7.917, 9.73, 23.556], [0.915, 9.728, 23.552], [10.115, 2.108, 15.311], [2.666, 1.991, 21.794], [1.016, 8.69, 19.971], [4.453, 8.75, 19.886], [4.414, 6.921, 23.613], [9.798, 4.407, 19.468], [9.668, 1.994, 21.794], [4.128, 9.243, 15.442], [2.698, 0.969, 18.803], [4.325, 2.154, 18.313], [4.416, 3.112, 22.083], [2.572, 4.711, 19.427], [9.547, 3.0, 17.976], [9.35, 0.292, 15.865], [2.666, 5.772, 23.187], [6.166, 4.527, 21.6], [4.416, 1.671, 23.609], [4.418, 9.729, 23.558], [5.836, 10.445, 15.775], [7.915, 1.673, 23.607], [9.664, 9.772, 21.598], [5.738, 3.288, 13.988], [2.686, 9.62, 19.498], [9.667, 4.521, 21.597], [0.916, 1.669, 23.613], [2.803, 3.472, 17.834], [1.295, 1.873, 13.848], [7.622, 1.179, 16.581], [9.666, 5.774, 23.181], [10.521, 9.17, 15.092], [0.917, 8.357, 22.08], [2.669, 4.52, 21.602], [9.573, 9.179, 19.214], [6.109, 3.396, 17.95], [10.292, 0.092, 17.584], [6.058, 5.018, 19.43], [8.403, 5.423, 12.138], [3.928, 5.211, 15.461], [1.181, 4.634, 15.978], [5.795, 4.115, 15.927], [8.7, 7.339, 16.605], [1.792, 0.761, 15.534], [0.278, 5.626, 12.403], [4.383, 7.457, 17.154], [8.117, 4.728, 16.08], [3.877, 4.525, 12.983], [10.599, 3.648, 13.334], [7.346, 4.4, 10.459], [4.886, 1.574, 16.46], [2.105, 5.784, 13.748], [1.063, 2.079, 17.632], [8.296, 5.612, 18.616]]}, "notes_on_the_results": {"known_limit": "Where our DFT code holds a lanthanide's 4f shell in the core, it uses pslibrary's PAW files with an added f projector. That projector was set by agreement with VASP, so a repeat in VASP isn't wholly independent. "}, "run_times": ["melt and quench of 2 cells with the learned potential PET-MAD, 64 runs (164 atoms): 2,912 to 4,964 s each on 4 vCPUs (AMD EPYC, Intel Xeon).", "r²SCAN relaxation in our DFT code, 128 runs (164 atoms): 131 to 1,145 s each on 16 vCPUs (AMD EPYC, Intel Xeon).", "HSE06 single point in our DFT code, 4 runs (164 atoms): 548 to 1,209 s each on 16 vCPUs (AMD EPYC, Intel Xeon)."]}